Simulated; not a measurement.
{"formula": "PmN", "space_group": "Fm-3m", "property": "orbital make-up of the electronic states", "method": {"name": "r²SCAN, with Löwdin's projections of the states", "program": "our DFT code", "known_error": "In our tests on 61 crystals, our DFT code and VASP agreed within 0.05 eV on a centre and 1 point on a share nine times in ten, but another choice of orbitals often changes a share by 10 to 60% of itself, and typically moves a centre by 0.1 eV, or by 0.3 for an early metal's d and 0.7 for a metal's p."}, "notes": ["Our DFT code projects the states on free atoms' orbitals, made orthogonal by Löwdin's method, and our own script averages over energy, so counts and shares are approximate.", "A shell's centre is the mean energy of the middle 80% of its filled states, over all its element's atoms, and its marks are the means around their 10% and 90% points. Its count includes its share of the bonds, so a formally empty shell has one too.", "What a shell has below the lowest energy that is counted, as in the 2s bands of N, O and F, is left out, so its count can be short.", "Energies are from the valence-band top, and states are counted down to −12 eV. A shell may have gaps between its marks, so its centre is a mean and needn't be a level. Weight in a distant band can pull a mark far out, and the centre too.", "The shares of the highest filled and the lowest empty state are means over any states that are degenerate with them. Those within 0.3 eV can differ, since a flatter band nearby can outweigh that state.", "The rest of the states lies in shells that aren't named, such as most elements' outer s, or in no orbital, as between the atoms. Most metals' empty p shells aren't projected on, so their neighbours' counts and shares take in part of that weight.", "The d shell of Pm is wide enough to take in part of the neighbours' states, so its weight in the filled states can be too high.", "The remaining notes are on the crystal's structure and ground state.", "Pm is calculated as trivalent, with its 4f electrons held in the core, so their moment and levels are left out. Its PAW file is pslibrary's, regenerated with an added f projector that was set by agreement with VASP."], "caution": "The crystal's structure or ground state is in some doubt; see the notes after the results.", "structure": {"cell": {"a": 5.103}, "sites": [["Pm", "4a", 0, 0, 0], ["N", "4b", 0.5, 0.5, 0.5]], "relaxed_in": "r²SCAN", "starting_structure": "a calculated one from the Materials Project"}, "values": {"filled_shells": {"Pm 5d": {"electrons_per_atom": 1.5, "centre_eV": -1.78, "lower_mark_eV": -2.9, "upper_mark_eV": -0.9}, "N 2p": {"electrons_per_atom": 4.1, "centre_eV": -1.57, "lower_mark_eV": -2.7, "upper_mark_eV": -0.7}}, "shares_within_0.3_eV_of_the_valence_band_top_percent": {"N 2p": 90, "Pm 5d": 6, "the rest": 4}, "shares_within_0.3_eV_of_the_conduction_band_bottom_percent": {"Pm 5d": 86, "N 2p": 14, "the rest": 1}, "shares_of_the_highest_filled_state_percent": {"N 2p": 97, "the rest": 3}, "shares_of_the_lowest_empty_state_percent": {"Pm 5d": 100}}, "ground_state": {"method": "r²SCAN", "program": "our DFT code", "energy_above_hull_meV_per_atom": 0, "magnetic_order_without_4f_moments": "none"}, "notes_on_the_results": {"notes": ["The remaining notes are on the crystal's structure and ground state.", "In r²SCAN, a gap as narrow as this crystal's is often half the real one, or less."]}, "run_times": {"this_property": ["Our DFT code, r²SCAN single point with density of states (2 atoms, 10×10×10 k-mesh, 19×19×19 k-mesh for the density of states): 5 s on 4 vCPUs (Intel Xeon)."]}}